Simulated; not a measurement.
{"formula": "NiPd4", "space_group": "R-3m", "property": "Bader charges", "method": {"name": "r²SCAN, with Bader's analysis of the density", "program": "our DFT code", "known_error": "In our tests on over 100 crystals, our DFT code's and VASP's mean charges of an element differed by 0.01 e in the median, and by about 0.3 e at most, in perchlorates, where our DFT code's match a calculation with all the electrons."}, "notes": ["Sites are numbered by element in the order of the structure's list, and are given only where an element's atoms differ by 0.05 e or more.", "A Bader charge is not an oxidation state: in a salt it's usually smaller, and in an alloy it also counts how the atoms share the space.", "Our own script averages the atoms' charges, and gives any maximum of the density on a bond between two like atoms of a non-metal or metalloid to those atoms.", "Electrons between the atoms, as in an electride, count as an atom's unless the density has a maximum there.", "The remaining notes are on the crystal's structure and ground state.", "r²SCAN can give a metal moments that are too large, or that the real one lacks, and can choose the wrong order."], "caution": "The crystal's structure or ground state is in some doubt; see the notes after the results.", "values": {"mean_charges_e": {"Ni": 0.34, "Pd": -0.09}, "charges_of_unlike_sites_e": {"Pd1": -0.03, "Pd2": -0.15}, "mean_basin_volumes_Å3": {"Ni": 11.1, "Pd": 15.0}}, "structure": {"cell": {"a": 2.738, "c": 32.962}, "sites": [["Ni", "3a", 0, 0, 0], ["Pd", "6c", 0, 0, 0.2015], ["Pd", "6c", 0, 0, 0.395]], "relaxed_in": "r²SCAN", "starting_structure": "a calculated one from the Alexandria database"}, "ground_state": {"method": "r²SCAN", "program": "our DFT code", "energy_above_hull_meV_per_atom": 7, "magnetic_order": "ferromagnetic", "kind_of_order_is_decided_in_this_method": false}, "notes_on_the_results": {"notes": ["The remaining notes are on the crystal's structure and ground state.", "Another structure of this formula, one from Alexandria in space group I4/mmm, lies 5 meV per atom below the crystal.", "The magnetic order is undecided, since the lowest states are too close to rank with confidence."]}, "run_times": {"this_property": ["Our DFT code, r²SCAN single point with Bader charges (5 atoms, 1,600 k-points, spin-polarised): 65 s on 4 vCPUs (AMD EPYC)."]}}